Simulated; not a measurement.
{"formula": "C6H8FeN10O2S2", "space_group": "C2/c", "property": "electric field gradients and quadrupole couplings", "method": {"name": "r²SCAN+rVV10", "program": "dft", "known_error": "In our tests on 74 crystals, none a known magnet or with a U, 83 quadrupole couplings lay typically 10% from the measured ones, but small ones can be far off, and in four salts with nearly degenerate d orbitals Fe's Mössbauer splittings were mostly 1.6 to 3 times too large."}, "notes": ["The gradients are for atoms at rest. Vzz is the tensor's principal value of largest size. A coupling is the size of eQVzz/h, for the isotope's tabulated quadrupole moment Q (Stone, IAEA, INDC(NDS)-0833, 2021). A site's number counts its element's sites in the structure's order.", "The gradients are those of the magnetic state, whose order, uneven filling of the orbitals or slight distortion can give a site a gradient or an asymmetry that the structure's symmetry forbids. Where it makes a site's atoms differ, the largest is given. An NQR line leaves out the hyperfine field of that order, which would split it.", "Our tests had no ²H, and no ¹⁴N in a molecule. Where water or a CH₃, NH₃ or NH₄ group turns, a measured coupling is an average, and can be far smaller.", "The remaining notes are on the crystal's structure and ground state.", "Without a U, r²SCAN+rVV10 can turn an insulating salt or complex with moments into a metal.", "r²SCAN+rVV10 can give a metal moments that are too large, or that the real one lacks, and can choose the wrong order."], "caution": "Some of these results are doubtful; see the notes after them.", "structure": {"cell": {"a": 21.914, "b": 5.615, "c": 11.437, "beta": 99.34}, "sites": [["Fe", "4c", 0.25, 0.25, 0], ["C", "8f", 0.1105, 0.1214, 0.0039], ["C", "8f", 0.1158, 0.1758, 0.6278], ["C", "8f", 0.1483, 0.4225, 0.355], ["O", "8f", 0.2484, 0.0204, 0.8523], ["N", "8f", 0.0133, 0.0729, 0.5384], ["N", "8f", 0.0756, 0.0386, 0.5537], ["N", "8f", 0.1689, 0.0816, 0.046], ["N", "8f", 0.1723, 0.1062, 0.6244], ["N", "8f", 0.1949, 0.4838, 0.898], ["H", "8f", 0.0917, 0.2552, 0.9409], ["H", "8f", 0.1011, 0.3209, 0.6789], ["H", "8f", 0.2266, 0.0448, 0.7718], ["H", "8f", 0.2342, 0.3602, 0.6411], ["S", "8f", 0.0832, 0.3085, 0.2957]], "relaxed_in": "r²SCAN+rVV10", "starting_structure": "a measured one from the Crystallography Open Database"}, "values": {"sites": {"Fe": {"Vzz_1e21_V_per_m2": -8.77, "asymmetry": 0.96}, "C1": {"Vzz_1e21_V_per_m2": -2.51, "asymmetry": 0.24}, "C2": {"Vzz_1e21_V_per_m2": -2.82, "asymmetry": 0.08}, "C3": {"Vzz_1e21_V_per_m2": -3.44, "asymmetry": 0.07}, "O": {"Vzz_1e21_V_per_m2": -15.5, "asymmetry": 0.61, "isotope": "17O", "quadrupole_coupling_size_MHz": 9.62, "highest_NQR_line_MHz": 2.71}, "N1": {"Vzz_1e21_V_per_m2": -8.12, "asymmetry": 0.95, "Vzz_axis": "at 42° to its shortest bond (to N)", "isotope": "14N", "quadrupole_coupling_size_MHz": 4.01, "highest_NQR_line_MHz": 3.97}, "N2": {"Vzz_1e21_V_per_m2": -5.83, "asymmetry": 0.78, "Vzz_axis": "at 89° to its shortest bond (to C)", "isotope": "14N", "quadrupole_coupling_size_MHz": 2.88, "highest_NQR_line_MHz": 2.72}, "N3": {"Vzz_1e21_V_per_m2": -6.96, "asymmetry": 0.85, "Vzz_axis": "at 40° to its shortest bond (to C)", "isotope": "14N", "quadrupole_coupling_size_MHz": 3.44, "highest_NQR_line_MHz": 3.31}, "N4": {"Vzz_1e21_V_per_m2": -8.07, "asymmetry": 0.73, "Vzz_axis": "at 38° to its shortest bond (to C)", "isotope": "14N", "quadrupole_coupling_size_MHz": 3.99, "highest_NQR_line_MHz": 3.72}, "N5": {"Vzz_1e21_V_per_m2": -2.5, "asymmetry": 0.14, "Vzz_axis": "towards a neighbouring C", "isotope": "14N", "quadrupole_coupling_size_MHz": 1.24, "highest_NQR_line_MHz": 0.97}, "H1": {"Vzz_1e21_V_per_m2": 2.87, "asymmetry": 0.08, "isotope": "2H", "quadrupole_coupling_size_MHz": 0.198, "highest_NQR_line_MHz": 0.153}, "H2": {"Vzz_1e21_V_per_m2": 2.69, "asymmetry": 0.09, "isotope": "2H", "quadrupole_coupling_size_MHz": 0.186, "highest_NQR_line_MHz": 0.144}, "H3": {"Vzz_1e21_V_per_m2": 3.66, "asymmetry": 0.14, "isotope": "2H", "quadrupole_coupling_size_MHz": 0.253, "highest_NQR_line_MHz": 0.199}, "H4": {"Vzz_1e21_V_per_m2": 3.65, "asymmetry": 0.15, "isotope": "2H", "quadrupole_coupling_size_MHz": 0.252, "highest_NQR_line_MHz": 0.199}, "S": {"Vzz_1e21_V_per_m2": 19.7, "asymmetry": 0.05, "isotope": "33S", "quadrupole_coupling_size_MHz": 33.1, "highest_NQR_line_MHz": 16.6}}}, "ground_state": {"method": "r²SCAN+rVV10", "program": "dft", "energy_above_hull_meV_per_atom": 338, "magnetic_order": "ferromagnetic", "kind_of_order_is_decided_in_this_method": false}, "notes_on_the_results": {"notes": ["By Löwdin's projections, N1's p orbital along the axis of Vzz holds 1.44 electrons, and the two across it 1.07 each on average; N3's p orbital along the axis of Vzz holds 1.51 electrons, and the two across it 1.15 each on average; N4's p orbital along the axis of Vzz holds 1.50 electrons, and the two across it 1.13 each on average. These counts move charge from anions to cations, so they compare only between sites with like neighbours, and to about 0.03 electron. In our tests such counts followed large changes of a gradient, but not always those of about 10%.", "At Fe, C1, C2, C3, O, H1, H2, H3, H4 and S, a coarser mesh of k-points may change the gradient by up to a quarter, or by 0.04 × 10²¹ V/m² where it is small.", "Where the asymmetry is near 1, Vzz's sign and axis say little.", "The remaining notes are on the crystal's structure and ground state.", "The magnetic order is undecided, since the lowest states are too close to rank with confidence.", "The ground state's Fermi level lies about 0.3 eV above a gap of about 1.3 eV, with 2 electrons between them for every 58 atoms, and about 0.9 eV below a gap of about 1.4 eV, with 8 holes between them for every 58 atoms."]}, "run_times": {"this_property": ["r²SCAN+rVV10 single point with electric field gradients, with its SCF unconverged, 4 runs (58 atoms, spin-polarised): from 6.8 min (80 k-points) to 16 min (162 k-points) on 16 vCPUs (AMD EPYC), summing to 42 min.", "r²SCAN+rVV10 single point with electric field gradients, 2 runs (58 atoms, spin-polarised): 8.0 min (80 k-points) and 21 min (162 k-points) on 32 vCPUs (AMD EPYC).", "r²SCAN+rVV10 single point, with its SCF unconverged (58 atoms, 144 k-points, spin-polarised): 11 min on 16 vCPUs (AMD EPYC).", "r²SCAN+rVV10 single point (58 atoms, 144 k-points, spin-polarised): 15 min on 32 vCPUs (AMD EPYC).", "Together these used 37 vCPU-hours."]}}